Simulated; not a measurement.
{"formula": "YFe5", "space_group": "F-43m", "property": "electric field gradients and quadrupole couplings", "method": {"name": "r²SCAN", "program": "dft", "known_error": "In our tests on 74 crystals, none a known magnet or with a U, 83 quadrupole couplings lay typically 10% from the measured ones, but small ones can be far off, and in four salts with nearly degenerate d orbitals Fe's Mössbauer splittings were mostly 1.6 to 3 times too large."}, "notes": ["The gradients are for atoms at rest. Vzz is the tensor's principal value of largest size. A site's number counts its element's sites in the structure's order.", "The gradients are those of the magnetic state, whose order, uneven filling of the orbitals or slight distortion can give a site a gradient or an asymmetry that the structure's symmetry forbids. Where it makes a site's atoms differ, the largest is given.", "The remaining notes are on the crystal's structure and ground state.", "r²SCAN puts the magnetic metals Cr, Fe and Co too low in energy beside many of their compounds, so one that has been made can seem unstable, most of all where that element is among its competing phases.", "r²SCAN can give a metal moments that are too large, or that the real one lacks, and can choose the wrong order."], "caution": "The crystal's structure or ground state is in some doubt; see the notes after the results.", "values": {"sites": {"Y": {"Vzz_1e21_V_per_m2": 0.0}, "Fe1": {"Vzz_1e21_V_per_m2": 0.0}, "Fe2": {"Vzz_1e21_V_per_m2": -6.58, "asymmetry": 0.0, "Vzz_axis": "along ⟨111⟩"}}}, "structure": {"cell": {"a": 7.024}, "sites": [["Y", "4a", 0, 0, 0], ["Fe", "4c", 0.25, 0.25, 0.25], ["Fe", "16e", 0.6246, 0.6246, 0.6246]], "relaxed_in": "r²SCAN", "starting_structure": "a calculated one from the Alexandria database"}, "ground_state": {"method": "r²SCAN", "program": "dft", "energy_above_hull_meV_per_atom": 107, "magnetic_order": "ferromagnetic"}, "notes_on_the_results": {"notes": ["By Löwdin's projections, Fe2's d orbitals hold 6.79 electrons, and dxy + dx²−y² − (dxz + dyz)/2 − dz² is −0.12, with z along the axis of Vzz. These counts move charge from anions to cations, so they compare only between sites with like neighbours, and to about 0.03 electron. A positive imbalance makes Vzz more positive, but uneven p orbitals, which aren't counted, often outweigh it.", "The remaining notes are on the crystal's structure and ground state.", "Another structure of this formula, one from the Materials Project in space group P6/mmm, lies 86 meV per atom below the crystal."]}, "run_times": {"this_property": ["r²SCAN single point with electric field gradients (6 atoms, 17×17×17 k-mesh, spin-polarised): 47 s on 16 vCPUs (Intel Xeon).", "r²SCAN single point with electric field gradients (6 atoms, 13×13×13 k-mesh, spin-polarised): 86 s on 4 vCPUs (Intel Xeon).", "r²SCAN single point (6 atoms, 1,024 k-points, spin-polarised): 48 s on 4 vCPUs (Intel Xeon).", "Together these used 21 vCPU-minutes."]}}